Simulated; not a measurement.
{"material": "amorphous Si₅₇B₃₃Al₁₀ oxynitride with 16% N", "nominal_atomic_percent": {"Al": 3.77, "B": 12.44, "N": 9.97, "O": 52.34, "Si": 21.49}, "how_its_cells_were_made": "The learned potential PET-MAD-S 1.6 cooled 6 melts of about 100 atoms (starting temperature 4000 to 4400 K) at 110 to 120 K/ps, with its pressure corrected to DFT's, to 45% of their starting temperature, and then to 300 K in a few ps. VASP, in r²SCAN+rVV10 without spin, then relaxed each glass's atoms and volume at 0 K. Springs kept the hot anions from pairing. So fast a quench leaves more disorder than a real glass has, and the composition may really crystallise or unmix.", "caution": "Some of these results are doubtful; see the notes after them.", "cell": "Number 4 of 6. One cell's values scatter about the glass's.", "atoms_in_the_cell": {"Al": 4, "B": 12, "N": 10, "O": 53, "Si": 22}, "structure": {"method": "A learned potential's quench, last relaxed in r²SCAN+rVV10 by our DFT code.", "cubic_cell_side_angstrom": 11.169, "positions_angstrom": {"Al": [[1.91, 6.77, 9.93], [1.0, 8.91, 3.37], [7.89, 5.56, 2.57], [4.78, 8.54, 8.84]], "B": [[4.14, 6.29, 5.54], [8.04, 4.21, 7.81], [6.5, 2.28, 3.38], [10.24, 4.26, 3.02], [3.93, 6.47, 0.72], [7.4, 1.24, 9.96], [4.61, 4.43, 10.59], [1.63, 4.6, 3.11], [10.46, 8.16, 1.23], [9.99, 3.15, 6.9], [3.9, 5.99, 3.13], [5.91, 3.75, 1.54]], "N": [[2.7, 5.26, 3.05], [2.81, 10.14, 0.88], [8.67, 3.68, 6.6], [2.7, 6.24, 8.37], [1.8, 1.57, 6.86], [3.78, 1.14, 10.47], [0.45, 3.89, 3.31], [4.38, 3.91, 9.26], [4.83, 5.82, 6.73], [10.33, 2.35, 8.03]], "O": [[1.29, 3.71, 8.67], [2.52, 10.85, 5.05], [0.39, 1.34, 4.61], [4.47, 6.44, 1.93], [7.79, 5.2, 4.3], [6.93, 1.07, 2.92], [11.04, 3.48, 6.03], [9.55, 8.81, 1.99], [5.35, 11.01, 1.14], [9.53, 3.28, 3.98], [9.58, 8.73, 6.64], [3.56, 8.7, 7.65], [5.07, 3.66, 0.43], [2.92, 7.42, 0.32], [0.24, 10.49, 6.31], [4.21, 5.74, 10.8], [8.62, 1.8, 10.22], [2.13, 3.24, 11.03], [7.02, 4.48, 1.53], [7.33, 11.07, 10.06], [1.31, 1.1, 0.85], [7.68, 9.08, 8.55], [6.31, 1.97, 9.61], [5.58, 2.98, 2.65], [7.61, 8.86, 0.14], [4.97, 10.81, 3.81], [1.02, 8.07, 7.06], [2.99, 0.99, 2.84], [9.76, 9.61, 9.96], [3.98, 1.77, 5.2], [10.11, 7.43, 0.15], [6.84, 4.81, 7.83], [4.39, 1.64, 7.81], [0.87, 8.16, 9.76], [4.7, 9.64, 10.13], [0.65, 8.29, 1.58], [1.02, 5.55, 10.69], [3.25, 3.81, 6.81], [7.53, 7.09, 6.89], [2.63, 8.37, 2.92], [5.78, 7.16, 8.81], [0.89, 10.55, 2.84], [7.11, 9.69, 2.6], [9.59, 7.28, 8.75], [8.67, 4.12, 9.01], [1.23, 1.25, 9.46], [9.63, 5.15, 2.32], [4.62, 6.16, 4.27], [2.93, 6.93, 5.71], [7.51, 7.16, 2.17], [0.07, 8.39, 4.66], [10.67, 3.38, 10.57], [7.01, 2.7, 4.6]], "Si": [[8.11, 3.81, 4.96], [6.25, 6.28, 7.53], [0.88, 2.19, 8.18], [1.96, 0.11, 1.93], [10.45, 8.1, 9.88], [4.72, 2.16, 9.33], [2.15, 1.64, 10.75], [9.57, 2.88, 9.51], [3.75, 4.94, 7.89], [8.12, 9.68, 10.01], [2.35, 8.59, 1.35], [11.1, 2.86, 4.56], [1.23, 0.43, 5.73], [2.54, 7.51, 7.19], [6.07, 10.91, 2.59], [3.67, 0.5, 4.22], [7.92, 8.6, 1.72], [0.96, 4.04, 10.26], [4.21, 10.76, 0.01], [11.12, 8.89, 6.17], [3.4, 2.21, 6.66], [8.59, 8.02, 7.68]]}}, "density": {"method": "The volume that VASP's r²SCAN+rVV10 gave after the learned potential's quench.", "known_error": "It was 4% from the measured density (root mean square) in 45 oxide glasses and dense films.", "g_per_cm3": 2.2}, "thermal_conductivity": {"method": "Calculated by the harmonic theory of Allen and Feldman, in r²SCAN+rVV10 without spin, by our plane-wave PAW DFT code. That relaxed the cell's atoms again at its volume, to 0.003 eV/Å, and found its force constants by perturbation theory, at 500 eV and Γ. They were interpolated to 4×4×4 wavevectors, with the long-ranged forces of the Born charges. A mode's diffusivity sums its couplings to the others by the heat flux, and we gave that sum's delta function a Gaussian's standard deviation of 1.7 meV, which is four spacings of the lower half of the modes. The modes have Bose–Einstein statistics, and the structure is frozen at every temperature. Anharmonicity, the long free paths of sound waves, any electrons' heat and a film's interfaces are left out.", "known_error": "It usually reads low, and it failed its check on films. For about 55 bulk oxide glasses at room temperature, it gave a median 0.8 of the measured value, and 0.65 to 1.1 for eight in ten. About a quarter of those were measured as diffusivities, which we multiplied by our own heat capacities. For 19 oxide and nitride films the median was 0.8 too, but that range was 0.5 to 1.6, and it predicted the changes between one laboratory's films no better than assuming none. In–Zn and In–Ga–Zn oxides read 0.45 to 0.75, and no oxide of Hf or Zr could be checked. Other temperatures are nearly unchecked, and the cold values can be much lower still, as Si₃N₄'s was at 100 K.", "at_300_k_w_per_m_k": 0.769, "along_x_y_and_z_at_300_k_w_per_m_k": [0.807, 0.701, 0.8], "by_temperature_w_per_m_k": {"100 K": 0.367, "150 K": 0.517, "200 K": 0.625, "250 K": 0.707, "300 K": 0.769, "400 K": 0.858, "500 K": 0.914, "600 K": 0.952}}, "dielectric_response": {"method": "Perturbation theory in r²SCAN+rVV10 by our DFT code, on a shifted 2×2×2 mesh, with the ions' part from the harmonic modes at Γ. One soft mode can dominate that part in a cell.", "known_error": "These weren't themselves checked against measurements. In 356 oxide cells both constants were a median 2% above those of a method in VASP, whose static constant erred by about 25% against measured oxides. That one was 1.6 to 1.8 times too high for five of nine films with much La or Zr, and only 0.4 to 0.6 of the four highest measured constants, those of Nb₂O₅, SrTa₂O₆, LaLuO₃ and a bismuth borate.", "electronic_dielectric_constant": 2.35, "static_dielectric_constant": 4.25, "mean_born_charges_e": {"Al": 2.63, "B": 2.14, "N": -1.91, "O": -1.62, "Si": 3.13}}, "notes_on_the_results": {"caution": ["In this cell, as last relaxed in r²SCAN+rVV10 by our DFT code, boron has only two neighbours within 2 Å at 1 of 12 sites. The learned potential's fast quench often leaves such atoms, which a real glass needn't have. In r²SCAN+rVV10, cells with them typically have a harmonic mode at 1,800 to 2,100 cm⁻¹, which cells without them lack."]}, "run_times": ["r²SCAN+rVV10 relaxation, perturbation theory with a field and Allen–Feldman sums in our DFT code (101 atoms): 452 s on 16 vCPUs (AMD EPYC)."]}